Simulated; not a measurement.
{"formula": "RbK2NpO5", "space_group": "Immm", "property": "Bader charges", "method": {"name": "r²SCAN, with Bader's analysis of the density", "program": "our DFT code", "known_error": "In our tests on over 100 crystals, our DFT code's and VASP's mean charges of an element differed by 0.01 e in the median, and by about 0.3 e at most, in perchlorates, where our DFT code's match a calculation with all the electrons."}, "notes": ["Sites are numbered by element in the order of the structure's list, and are given only where an element's atoms differ by 0.05 e or more.", "A Bader charge is not an oxidation state: in a salt it's usually smaller, and in an alloy it also counts how the atoms share the space.", "Our own script averages the atoms' charges, and gives any maximum of the density on a bond between two like atoms of a non-metal or metalloid to those atoms.", "The values leave out spin–orbit coupling.", "The remaining notes are on the crystal's structure and ground state.", "Where empty 5f levels set the gap, that in r²SCAN can be far narrower than a hybrid functional's, and we haven't tested it against measurement.", "With spin–orbit coupling a gap in r²SCAN is usually too narrow, so it needn't be nearer the real one than the gap without."], "values": {"mean_charges_e": {"Rb": 0.87, "K": 0.85, "Np": 2.88, "O": -1.09}, "charges_of_unlike_sites_e": {"O1": -1.16, "O2": -1.08}, "mean_basin_volumes_Å3": {"Rb": 26.6, "K": 20.1, "Np": 13.0, "O": 16.9}}, "structure": {"cell": {"a": 4.338, "b": 6.308, "c": 12.246}, "sites": [["Rb", "2a", 0, 0, 0], ["K", "4j", 0.5, 0, 0.2751], ["Np", "2c", 0.5, 0.5, 0], ["O", "2d", 0.5, 0, 0.5], ["O", "8l", 0, 0.2153, 0.3862]], "relaxed_in": "r²SCAN", "starting_structure": "a calculated one from the Alexandria database"}, "ground_state": {"method": "r²SCAN", "program": "our DFT code", "energy_above_hull_meV_per_atom": 0, "magnetic_order": "none"}, "run_times": {"this_property": ["Our DFT code, r²SCAN single point with Bader charges (9 atoms, 243 k-points): 23 s on 4 vCPUs (Intel Xeon)."]}}